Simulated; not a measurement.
{"formula": "Ba4SrCl10", "space_group": "I4/m", "property": "effective masses", "method": {"name": "r²SCAN+rVV10 without spin–orbit coupling or phonons, as the bare bands' conductivity masses, averaged over each edge's carriers at 300 K", "program": "The DFT code and BoltzTraP2 26.3.1", "known_error": "In our tests against HSE06 with spin–orbit coupling, r²SCAN's mean masses were 8% off for the electrons of 12 semiconductors and 13% off for the holes of nine, which were mostly too light."}, "notes": ["A carrier's mass is the harmonic mean over directions.", "The distance to the next band is the least at one k-point, among the states within 0.1 eV of the edge.", "Coordinates of k are in the reciprocal axes of the conventional cell.", "The remaining notes are on the crystal's structure and ground state.", "The gap of a halide in r²SCAN+rVV10 is typically 25 to 35% too narrow, by our tests."], "structure": {"cell": {"a": 11.42, "c": 7.226}, "sites": [["Ba", "8h", 0.2017, 0.3996, 0], ["Sr", "2a", 0, 0, 0], ["Cl", "4d", 0, 0.5, 0.25], ["Cl", "16i", 0.0979, 0.1951, 0.2435]], "relaxed_in": "r²SCAN+rVV10", "starting_structure": "a calculated one from the Alexandria database"}, "values": {"electron_mass_mₑ": 1.2, "electron_masses_by_direction_mₑ": {"in the ab plane": 1.4, "along c": 0.91}, "electron_density_of_states_mass_mₑ": 1.2, "effective_density_of_conduction_states_at_300_K_per_cm3": 3.4e+19, "conduction_bottom_at": "zone-boundary point k = (1, 0, 0)", "distance_to_the_next_conduction_band_eV": 0.23, "hole_mass_mₑ": 1.4, "hole_masses_by_direction_mₑ": {"in the ab plane": 1.5, "along c": 1.4}, "hole_density_of_states_mass_mₑ": 4.7, "effective_density_of_valence_states_at_300_K_per_cm3": 2.5e+20, "valence_top_at": "zone-boundary point k = (0.5, 0.5, 0)", "distance_to_the_next_valence_band_eV": 0.0}, "ground_state": {"method": "r²SCAN+rVV10", "program": "dft", "energy_above_hull_meV_per_atom": 21, "magnetic_order": "none"}, "notes_on_the_results": {"notes": ["The valence band comes within 0.02 eV of its top at the zone-boundary point k = (1, 0, 0) too."]}, "run_times": {"this_property": ["r²SCAN+rVV10 single point with band energies, 6 runs (15 atoms, 24 k-points): from 7 s (bands at 20 k-points) to 64 s (bands at 320 k-points) on 16 vCPUs, summing to 2.6 min.", "BoltzTraP2, band interpolation and Boltzmann transport (15 atoms, 15 bands, 549 irreducible k-points): 12 s on 4 vCPUs (AMD EPYC).", "Together these used 42 vCPU-minutes."]}}